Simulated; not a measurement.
{"formula": "ZnSnSb2", "space_group": "I-42d", "property": "point defect", "of": {"defect": "Sb vacancy"}, "method": {"name": "HSE06 supercell at one k-point, with the atoms held where r²SCAN+rVV10 left them after a search in PBEsol, and corrected for its size", "program": "VASP 6.6.1, with our DFT code for the band gap and the permittivities, our DFT code for the step to the valence-band top, and pydefect 0.10.1 for the correction", "known_error": "Seven anion vacancies' levels were 0.5 eV from measured ones on average. Any check of this hybrid's levels against measurement, here or in the notes, used r²SCAN's step from the supercell's highest filled level to the valence-band top. None was repeated with the hybrid's own step, which is used here. That step is calculated in our DFT code, and is taken to be the same in VASP."}, "notes": ["Charges from +3 to −1 were calculated, in a supercell of 48 atoms whose images lie 11.8 Å apart. There, at one mean-value k-point, away from Γ, VASP relaxed twelve defect structures with PBEsol, and then, with r²SCAN+rVV10, the best at each charge that the defect held. A relaxation stops, often at its first step in the second functional, once it is predicted to gain under 4 meV more in the first or 8 meV in the second, and that gain is counted. One that runs out of steps may have up to 50 meV left. The size correction (after Kumagai and Oba) uses a static permittivity of 15.2 to 15.4 by axis, from our DFT code's perturbation theory with r²SCAN. That functional gives this crystal a direct gap of only 0.26 eV, so the permittivity is a rough one, from a coarse k-mesh that avoids the points of high symmetry.", "The remaining notes are on the crystal's structure and ground state.", "With spin–orbit coupling a gap in r²SCAN+rVV10 is usually too narrow, so it needn't be nearer the real one than the gap without."], "caution": "Some of these results are doubtful; see the notes after them.", "values": {"host_band_gap_eV": 0.57, "stable_charges": [0, -1], "transition_levels": [{"charges": "0/-1", "above_valence_band_eV": null, "below_conduction_band_eV": null}]}, "structure": {"cell": {"a": 6.277, "c": 12.607}, "sites": [["Zn", "4a", 0, 0, 0], ["Sn", "4b", 0, 0, 0.5], ["Sb", "8d", 0.2234, 0.25, 0.125]], "relaxed_in": "r²SCAN+rVV10", "starting_structure": "a calculated one from the Materials Project"}, "ground_state": {"method": "r²SCAN+rVV10", "program": "our DFT code", "energy_above_hull_meV_per_atom": 0, "magnetic_order": "none"}, "notes_on_the_results": {"notes": ["VASP then ran HSE06 on three of the defect's structures and on the perfect cell, with the atoms held. Those are the states that were stable in r²SCAN or might become so, and the hybrid hasn't tested any other charge. The valence-band top is the perfect cell's highest level, moved by HSE06's own step from its k-point to the true top, and the gap of 0.6 eV is HSE06's by our DFT code. Spin–orbit coupling is left out, and may narrow that gap by up to a few tenths of an eV. The step from the perfect cell's highest filled level to the valence-band top is 0.55 eV, by two HSE06 runs in our DFT code on r²SCAN+rVV10's structures: the perfect supercell at its one k-point, and the crystal's own cell on a k-mesh. Having only one k-point shifts that level, usually downwards through the exact exchange, and counting the step from it cancels that error.", "A carrier that is widely spread in r²SCAN isn't shown to be localised in the hybrid. In so small a cell its exchange with itself and the size correction then make its level too deep, so that isn't settled. In our tests such acceptors came out 0.15 to 0.35 eV deeper than measured.", "As the Fermi level rises through the gap, the defect's charge goes from 0 to −1. (0/−1) isn't settled, and came out 0.05 eV above the valence-band top and 0.52 eV below the conduction-band bottom. No positive state was found to be stable in the gap (though the crossing (+1/0) lies only 0.20 eV inside the valence band).", "Counting from the valence-band top, the study from r²SCAN+rVV10's energies, in the same gap, has (0/−1) shallow, about 0.016 eV from the valence-band top by a hydrogen-like model.", "At a charge of 0, with one unpaired electron and 59% of the atoms' spin on two Sn and two Sb, its 2 nearest Zn (at first 2.63 Å away) move about 0.45 Å outwards, and its 2 nearest Sn (at first 2.82 Å away) move about 0.5 Å inwards. At a charge of −1, its 2 nearest Zn (at first 2.63 Å away) move about 0.45 Å outwards, and its 2 nearest Sn (at first 2.82 Å away) move about 0.6 Å inwards.", "The remaining notes are on the crystal's structure and ground state.", "In r²SCAN+rVV10, a gap as narrow as this crystal's is often half the real one, or less."]}, "run_times": {"this_property": ["Our DFT code, r²SCAN single point, 2 runs (8 atoms): 7 s (36 k-points) and 10 s (147 k-points) on 4 vCPUs (AMD EPYC).", "Our DFT code, r²SCAN single point with band energies, 5 runs (8 atoms): from 10 s (75 k-points, bands at 4 k-points) to 23 s (5×5×5 k-mesh, bands at 61 k-points) on 4 vCPUs (AMD EPYC), summing to 68 s.", "Our DFT code, HSE06 single point with band energies, 2 runs (8 atoms, 75 k-points, bands at 3 k-points): 73 s to 1.9 min each on 16 vCPUs (AMD EPYC).", "Our DFT code, r²SCAN DFPT permittivity and Born charges with their ground state (8 atoms, 32 k-points): 4.1 min on 4 vCPUs (AMD EPYC).", "Our DFT code, r²SCAN DFPT Γ-point phonons with their ground state (8 atoms, 32 k-points): 21 min on 4 vCPUs (AMD EPYC).", "pydefect, finite-size charge corrections, 13 runs: 2 s each on 4 vCPUs, summing to 26 s.", "Our DFT code, HSE06 single point of the perfect supercell for the step to the valence-band top (48 atoms, 1 k-point): 29 s on 16 vCPUs (Intel Xeon).", "Our DFT code, HSE06 single point with band edges for the step to the valence-band top (8 atoms, 100 k-points): 35 s on 16 vCPUs (Intel Xeon).", "Its runs, timed or not, include those on the perfect crystal, and the semilocal search for the defect's structures."]}}